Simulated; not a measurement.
{"series": "AlN with n Zn on cation sites and n Hf on cation sites, in a cell of 48 formula units, as a film at -3% strain", "what_changes": "the number n", "about": "These values are gathered from the members' own records, and the series may have further members that aren't given here. A pair of members is compared in the methods that have both. The methods disagree on it if two put it in opposite orders, each by more than any stated margin, and it's otherwise too close to tell if one is within that margin. Signs are counted likewise. A percentage is null where the mean size is within the margin. Agreement between methods doesn't show that they're right.", "quantities": [{"quantity": "the wurtzite phase's gap, in eV", "methods_and_checks": ["DFT, from structures that the learned potential PET-MAD proposed. Each semilocal functional has its own relaxations, and any other method is a single point on those of r²SCAN+rVV10. A film is a bulk cell, strained from its own composition's stress-free wurtzite phase. The gap counts a defect's level. The nearest checks against measurements follow. The HSE06 gap, against AlScN, AlBN, AlYN and ZnMgO films: 12% off on 13 values (mark 10%); the changes are 39% off; 7 of 8 go the right way. This missed our marks."], "members": [{"member": "n = 0 (Al48N48)", "r²SCAN+rVV10": 5.31, "r²SCAN": 5.32, "PBEsol": 4.49, "LDA": 4.72, "HSE06": 6.08, "G₀W₀@r²SCAN": 6.89}, {"member": "n = 4 (Al40Zn4Hf4N48)", "r²SCAN+rVV10": 2.84, "r²SCAN": 2.87, "PBEsol": 2.43, "LDA": 2.42, "HSE06": 3.67}, {"member": "n = 8 (Al32Zn8Hf8N48)", "r²SCAN+rVV10": 2.13, "r²SCAN": 2.16, "PBEsol": 1.76, "LDA": 1.73, "HSE06": 2.91}], "agreement": {"margin": 0.03, "all methods": {"on_each_member's_sign": {"agree": 3, "disagree": 0}, "on_each_pair's_order": {"agree": 3, "disagree": 0}}, "r²SCAN against r²SCAN+rVV10": {"on_each_member's_sign": {"agree": 3, "disagree": 0}, "on_each_pair's_order": {"agree": 3, "disagree": 0}, "mean_difference": 0.0233, "mean_absolute_difference_as_percent_of_the_mean_size": 0.7, "mean_absolute_difference_in_changes_between_members_as_percent_of_their_mean_size": 0.6}, "PBEsol against r²SCAN+rVV10": {"on_each_member's_sign": {"agree": 3, "disagree": 0}, "on_each_pair's_order": {"agree": 3, "disagree": 0}, "mean_difference": -0.533, "mean_absolute_difference_as_percent_of_the_mean_size": 15.6, "mean_absolute_difference_in_changes_between_members_as_percent_of_their_mean_size": 14.2}, "LDA against r²SCAN+rVV10": {"on_each_member's_sign": {"agree": 3, "disagree": 0}, "on_each_pair's_order": {"agree": 3, "disagree": 0}, "mean_difference": -0.47, "mean_absolute_difference_as_percent_of_the_mean_size": 13.7, "mean_absolute_difference_in_changes_between_members_as_percent_of_their_mean_size": 6.0}, "HSE06 against r²SCAN+rVV10": {"on_each_member's_sign": {"agree": 3, "disagree": 0}, "on_each_pair's_order": {"agree": 3, "disagree": 0}, "mean_difference": 0.793, "mean_absolute_difference_as_percent_of_the_mean_size": 23.2, "mean_absolute_difference_in_changes_between_members_as_percent_of_their_mean_size": 1.9}}}, {"quantity": "the barrier to uniform reversal by the layered hexagonal structure, in meV per formula unit", "methods_and_checks": ["DFT, from structures that the learned potential PET-MAD proposed. Each semilocal functional has its own relaxations, and any other method is a single point on those of r²SCAN+rVV10. A film is a bulk cell, strained from its own composition's stress-free wurtzite phase. A barrier is its top over the starting state, so it leaves out the larger climb from any lower structure on the way. Barriers have no measured values. The nearest checks against measurements follow, for r²SCAN+rVV10. The steepest slope of a uniform reversal's energy against its polarisation, in stress-free cells, against alloy films' coercive fields: 4.0 times as large on 9 values (mark 50%). This missed our marks. In clamped AlScN it's 6 times. Films switch by nuclei and moving walls. That slope's relative changes, against those of coercive fields: the changes are 39% off; 12 of 14 go the right way. This met our marks."], "members": [{"member": "n = 0 (Al48N48)", "r²SCAN+rVV10": 707.7, "r²SCAN": 707.1, "PBEsol": 664.0, "LDA": 685.1, "HSE06": 700.5, "RPA@r²SCAN": 699.9}, {"member": "n = 4 (Al40Zn4Hf4N48)", "r²SCAN+rVV10": 591.0, "r²SCAN": 587.9, "PBEsol": 553.2, "LDA": 572.2, "HSE06": 587.0}, {"member": "n = 8 (Al32Zn8Hf8N48)", "r²SCAN+rVV10": 522.0, "r²SCAN": 517.3, "PBEsol": 488.7, "LDA": 503.8, "HSE06": 520.2}], "agreement": {"margin": 2.0, "all methods": {"on_each_member's_sign": {"agree": 3, "disagree": 0}, "on_each_pair's_order": {"agree": 3, "disagree": 0}}, "r²SCAN against r²SCAN+rVV10": {"on_each_member's_sign": {"agree": 3, "disagree": 0}, "on_each_pair's_order": {"agree": 3, "disagree": 0}, "mean_difference": -2.8, "mean_absolute_difference_as_percent_of_the_mean_size": 0.5, "mean_absolute_difference_in_changes_between_members_as_percent_of_their_mean_size": 2.2}, "PBEsol against r²SCAN+rVV10": {"on_each_member's_sign": {"agree": 3, "disagree": 0}, "on_each_pair's_order": {"agree": 3, "disagree": 0}, "mean_difference": -38.3, "mean_absolute_difference_as_percent_of_the_mean_size": 6.3, "mean_absolute_difference_in_changes_between_members_as_percent_of_their_mean_size": 5.6}, "LDA against r²SCAN+rVV10": {"on_each_member's_sign": {"agree": 3, "disagree": 0}, "on_each_pair's_order": {"agree": 3, "disagree": 0}, "mean_difference": -19.9, "mean_absolute_difference_as_percent_of_the_mean_size": 3.3, "mean_absolute_difference_in_changes_between_members_as_percent_of_their_mean_size": 2.4}, "HSE06 against r²SCAN+rVV10": {"on_each_member's_sign": {"agree": 3, "disagree": 0}, "on_each_pair's_order": {"agree": 3, "disagree": 0}, "mean_difference": -4.33, "mean_absolute_difference_as_percent_of_the_mean_size": 0.7, "mean_absolute_difference_in_changes_between_members_as_percent_of_their_mean_size": 2.9}}}, {"quantity": "the barrier on the lowest free path found, in meV per formula unit", "methods_and_checks": ["DFT, from structures that the learned potential PET-MAD proposed. Each semilocal functional has its own relaxations, and any other method is a single point on those of r²SCAN+rVV10. A film is a bulk cell, strained from its own composition's stress-free wurtzite phase. A barrier is its top over the starting state, so it leaves out the larger climb from any lower structure on the way. On a free path the rows of atoms needn't reverse in step, so its barrier depends on the cell's size. The main method is r²SCAN+rVV10. The other methods have only the saddle that is highest in the main one. Barriers have no measured values. The nearest checks against measurements follow, for r²SCAN+rVV10. The steepest slope of a uniform reversal's energy against its polarisation, in stress-free cells, against alloy films' coercive fields: 4.0 times as large on 9 values (mark 50%). This missed our marks. In clamped AlScN it's 6 times. Films switch by nuclei and moving walls. That slope's relative changes, against those of coercive fields: the changes are 39% off; 12 of 14 go the right way. This met our marks."], "members": [{"member": "n = 0 (Al48N48)", "r²SCAN+rVV10": 110.5, "r²SCAN": 105.8, "PBEsol": 108.6, "LDA": 113.0, "HSE06": 106.9}, {"member": "n = 4 (Al40Zn4Hf4N48)", "r²SCAN+rVV10": 97.2, "r²SCAN": 92.0, "PBEsol": 95.3, "LDA": 100.2, "HSE06": 91.6}, {"member": "n = 8 (Al32Zn8Hf8N48)", "r²SCAN+rVV10": 70.0, "r²SCAN": 65.7, "PBEsol": 68.6, "LDA": 71.6, "HSE06": 61.5}], "agreement": {"margin": 2.0, "all methods": {"on_each_member's_sign": {"agree": 3, "disagree": 0}, "on_each_pair's_order": {"agree": 3, "disagree": 0}}, "r²SCAN against r²SCAN+rVV10": {"on_each_member's_sign": {"agree": 3, "disagree": 0}, "on_each_pair's_order": {"agree": 3, "disagree": 0}, "mean_difference": -4.73, "mean_absolute_difference_as_percent_of_the_mean_size": 5.1, "mean_absolute_difference_in_changes_between_members_as_percent_of_their_mean_size": 2.2}, "PBEsol against r²SCAN+rVV10": {"on_each_member's_sign": {"agree": 3, "disagree": 0}, "on_each_pair's_order": {"agree": 3, "disagree": 0}, "mean_difference": -1.73, "mean_absolute_difference_as_percent_of_the_mean_size": 1.9, "mean_absolute_difference_in_changes_between_members_as_percent_of_their_mean_size": 1.2}, "LDA against r²SCAN+rVV10": {"on_each_member's_sign": {"agree": 3, "disagree": 0}, "on_each_pair's_order": {"agree": 3, "disagree": 0}, "mean_difference": 2.37, "mean_absolute_difference_as_percent_of_the_mean_size": 2.6, "mean_absolute_difference_in_changes_between_members_as_percent_of_their_mean_size": 3.5}, "HSE06 against r²SCAN+rVV10": {"on_each_member's_sign": {"agree": 3, "disagree": 0}, "on_each_pair's_order": {"agree": 3, "disagree": 0}, "mean_difference": -5.9, "mean_absolute_difference_as_percent_of_the_mean_size": 6.4, "mean_absolute_difference_in_changes_between_members_as_percent_of_their_mean_size": 12.1}}}, {"quantity": "the polarisation that reverses by the layered hexagonal structure, in μC/cm²", "methods_and_checks": ["DFT, from structures that the learned potential PET-MAD proposed. Each semilocal functional has its own relaxations, and any other method is a single point on those of r²SCAN+rVV10. A film is a bulk cell, strained from its own composition's stress-free wurtzite phase. The nearest checks against measurements follow, for r²SCAN+rVV10. The polarisation, against the remanent one of AlScN, AlBN, AlYN, AlGdN, GaScN and ZnMgO films: 7% off on 15 values (mark 10%); the changes are 37% off; 6 of 6 go the right way. This met our marks."], "members": [{"member": "n = 0 (Al48N48)", "r²SCAN+rVV10": 149.8, "r²SCAN": 149.4, "PBEsol": 149.0, "LDA": 151.7}, {"member": "n = 4 (Al40Zn4Hf4N48)", "r²SCAN+rVV10": 142.1, "r²SCAN": 141.6, "PBEsol": 141.4, "LDA": 143.9}, {"member": "n = 8 (Al32Zn8Hf8N48)", "r²SCAN+rVV10": 137.4, "r²SCAN": 136.9, "PBEsol": 137.0, "LDA": 139.2}], "agreement": {"margin": 0.3, "all methods": {"on_each_member's_sign": {"agree": 3, "disagree": 0}, "on_each_pair's_order": {"agree": 3, "disagree": 0}}, "r²SCAN against r²SCAN+rVV10": {"on_each_member's_sign": {"agree": 3, "disagree": 0}, "on_each_pair's_order": {"agree": 3, "disagree": 0}, "mean_difference": -0.467, "mean_absolute_difference_as_percent_of_the_mean_size": 0.3, "mean_absolute_difference_in_changes_between_members_as_percent_of_their_mean_size": 0.8}, "PBEsol against r²SCAN+rVV10": {"on_each_member's_sign": {"agree": 3, "disagree": 0}, "on_each_pair's_order": {"agree": 3, "disagree": 0}, "mean_difference": -0.633, "mean_absolute_difference_as_percent_of_the_mean_size": 0.4, "mean_absolute_difference_in_changes_between_members_as_percent_of_their_mean_size": 3.2}, "LDA against r²SCAN+rVV10": {"on_each_member's_sign": {"agree": 3, "disagree": 0}, "on_each_pair's_order": {"agree": 3, "disagree": 0}, "mean_difference": 1.83, "mean_absolute_difference_as_percent_of_the_mean_size": 1.3, "mean_absolute_difference_in_changes_between_members_as_percent_of_their_mean_size": 0.8}}}]}